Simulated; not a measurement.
{"formula": "Sc3Zn3Al2", "space_group": "Cmcm", "property": "Bader charges", "method": {"name": "r²SCAN, with Bader's analysis of the density", "program": "our DFT code", "known_error": "In our tests on over 100 crystals, our DFT code's and VASP's mean charges of an element differed by 0.01 e in the median, and by about 0.3 e at most, in perchlorates, where our DFT code's match a calculation with all the electrons."}, "notes": ["Sites are numbered by element in the order of the structure's list, and are given only where an element's atoms differ by 0.05 e or more.", "A Bader charge is not an oxidation state: in a salt it's usually smaller, and in an alloy it also counts how the atoms share the space.", "Our own script averages the atoms' charges, and gives any maximum of the density on a bond between two like atoms of a non-metal or metalloid to those atoms.", "Electrons between the atoms, as in an electride, count as an atom's unless the density has a maximum there."], "caution": "The crystal's structure or ground state is in some doubt; see the notes after the results.", "structure": {"cell": {"a": 4.149, "b": 10.388, "c": 13.617}, "sites": [["Sc", "4c", 0, 0.1443, 0.25], ["Sc", "8f", 0, 0.4256, 0.1155], ["Zn", "4c", 0, 0.8542, 0.25], ["Zn", "8f", 0, 0.1034, 0.0418], ["Al", "8f", 0, 0.2845, 0.5928]], "relaxed_in": "r²SCAN", "starting_structure": "a calculated one from the Alexandria database"}, "values": {"mean_charges_e": {"Sc": 1.48, "Zn": -1.72, "Al": 0.37}, "charges_of_unlike_sites_e": {"Zn1": -1.85, "Zn2": -1.66}, "mean_basin_volumes_Å3": {"Sc": 12.8, "Zn": 25.2, "Al": 16.3}}, "ground_state": {"method": "r²SCAN", "program": "our DFT code", "energy_above_hull_meV_per_atom": 55, "magnetic_order": "ferromagnetic", "kind_of_order_is_decided_in_this_method": false}, "notes_on_the_results": {"notes": ["The remaining notes are on the crystal's structure and ground state.", "The magnetic order is undecided, since a rougher run with opposed spins, which are slight within the atomic spheres, ended near or below parallel spins and wasn't followed up. DFT often gives a metal weak moments that the real one lacks, so this one's may not be real."]}, "run_times": {"this_property": ["Our DFT code, r²SCAN single point with Bader charges (16 atoms, 324 k-points, spin-polarised): 59 s on 16 vCPUs (AMD EPYC)."]}}